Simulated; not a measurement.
{"formula": "Cu2InAlSe2S2", "space_group": "P1", "property": "band gap under pressure", "method": {"name": "r²SCAN, from cells of slightly less and more volume with the shape and atoms relaxed, at 0 K", "program": "dft", "known_error": "In our tests of r²SCAN on nine mostly stiff crystals without moments, the gap's dE/d ln V was on average 1.0 eV from the measured one and its dE/dP 7 meV per GPa, though a soft crystal's error per GPa can be many times that."}, "notes": ["The remaining notes are on the crystal's structure and ground state.", "r²SCAN puts Cu's and Ag's filled d levels too high, so such a compound's gap is typically 0.6 to 1.1 eV too narrow, and can close."], "values": {"gap_slope_with_pressure_meV_per_GPa": 54.3, "gap_slope_with_log_volume_eV": -3.95, "least_direct_gap_slope_with_log_volume_eV": -3.95, "hydrostatic_bulk_modulus_GPa": 72.7}, "structure": {"cell": {"a": 5.549, "b": 5.551, "c": 6.771, "alpha": 114.16, "beta": 113.85, "gamma": 89.99}, "sites": [["Cu", "1a", 0, 0, 0], ["Cu", "1a", 0.2832, 0.7797, 0.4997], ["In", "1a", 0.7431, 0.2795, 0.4994], ["Al", "1a", 0.5016, 0.5426, 0.9993], ["Se", "1a", 0.1521, 0.1461, 0.7635], ["Se", "1a", 0.8877, 0.4157, 0.2354], ["S", "1a", 0.3633, 0.8808, 0.2343], ["S", "1a", 0.6178, 0.6704, 0.7644]], "relaxed_in": "r²SCAN", "starting_structure": "a calculated one from the Open Quantum Materials Database"}, "ground_state": {"method": "r²SCAN", "program": "dft", "energy_above_hull_meV_per_atom": 42, "band_gap_eV": 0.92, "magnetic_order": "none"}, "notes_on_the_results": {"notes": ["With 2% less and more volume (steps of 0.02 in ln V), and the shape and atoms relaxed, the pressure changes by +1.52 and −1.38 GPa, which is a bulk modulus of 72.7 GPa. Each 1% of volume changes a by 0.34%, b by 0.35% and c by 0.32%, and the angles too.", "The r²SCAN gap changes by +80 meV when squeezed and by −78 meV when stretched, so dE/d ln V is −3.95 eV and dE/dP is 54.3 meV per GPa.", "The gap stays direct, so the least direct gap has nearly the same slope."]}, "run_times": {"this_property": ["r²SCAN relaxation in a fixed cell, 9 runs (8 atoms, 294 k-points): from 20 s (1 step) to 48 s (5 steps) on 16 vCPUs (AMD EPYC), summing to 5.5 min.", "r²SCAN single point with band energies, 3 runs (8 atoms, 150 k-points, bands at 124 k-points): 13 to 14 s each on 16 vCPUs (AMD EPYC), summing to 41 s.", "Together these used 1.7 vCPU-hours."]}}